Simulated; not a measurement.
{"formula": "Ca4GaSi3", "space_group": "Pmm2", "property": "relaxed structure and formation energy", "method": {"name": "r²SCAN", "program": "dft", "known_error": "On alloys and other crystals with few anions or none in our tests, it missed measured formation enthalpies by 0.05 eV per atom and volumes by 1.5% on average. Its competing phases and elements may have used one too. Put on one zero, their energies agreed within 0.13 meV per atom in nine of ten, but about one magnetic run in fifty ended in another state."}, "notes": ["A learned potential took the relaxation's first steps, and DFT finished it. No distortion of lower symmetry was looked for, except any that an order of spins or orbitals brings, so the crystal may be unstable against one.", "The hull is built from a list of measured and predicted phases of these elements, in the same method. Most of those were relaxed by a learned potential and then loosely by DFT, which in a few left the potential's cell as it was.", "The states at the Fermi level are averaged over about 0.1 eV.", "A label such as Ca1 counts that element's sites, in the structure's order.", "The formation energy is relative to fcc Ca, α-Ga and diamond Si.", "Our list of phases has no other structure of this formula, so none was compared.", "The relaxed crystal is itself among the listed phases, one from the Materials Project."], "values": {"formation_energy_eV_per_atom": -0.609, "energy_above_hull_meV_per_atom": 0, "cohesive_energy_eV_per_atom": 3.76, "band_gap_eV": 0.0, "states_at_fermi_level_per_eV_per_atom": 0.22, "unenhanced_sommerfeld_coefficient_mJ_per_K2_per_mol_of_atoms": 0.51, "density_g_per_cm3": 2.68, "volume_Å3_per_atom": 24.37, "magnetic_order": "none", "dimensions_of_bonding": 3, "is_polar": true, "nearest_neighbours_Å": {"Si–Si": 2.46, "Ga–Si": 2.51, "Ca–Ga": 3.11, "Ca–Si": 3.11}, "neighbours": {"Ca1": "6 Si (4 at 3.11 and 2 at 3.14 Å), 1 Ga at 3.19 Å and 6 Ca (2 at 3.58 and 4 at 3.87 Å)", "Ca2": "5 Si (4 at 3.11 and 1 at 3.16 Å), 2 Ga at 3.19 Å and 6 Ca (2 at 3.62 and 4 at 3.85 Å)", "Ca3": "7 Si (4 at 3.11, 1 at 3.14 and 2 at 3.15 Å) and 6 Ca (2 at 3.58 and 4 at 3.85 Å)", "Ca4": "4 Ga at 3.11 Å, 3 Si (1 at 3.19 and 2 at 3.20 Å) and 6 Ca (2 at 3.62 and 4 at 3.87 Å)", "Ga": "2 Si at 2.51 Å (106° apart) and 7 Ca (4 at 3.11 and 3 at 3.19 Å)", "Si1 and Si3": "2 Si at 2.46 Å (109° apart) and 7 Ca at 3.11 to 3.19 Å", "Si2": "2 Ga at 2.51 Å (106° apart) and 7 Ca (4 at 3.11, 1 at 3.14 and 2 at 3.20 Å)"}, "lowest_mixture_of_other_formulas": [{"formula": "CaSi", "space_group": "Cmcm", "share_of_atoms": 0.5, "formation_energy_eV_per_atom": -0.609, "structure_is_from": "the Materials Project"}, {"formula": "Ca2GaSi", "space_group": "Amm2", "share_of_atoms": 0.5, "formation_energy_eV_per_atom": -0.604, "structure_is_from": "the Materials Project"}], "energy_above_that_mixture_meV_per_atom": -2}, "structure": {"cell": {"a": 4.007, "b": 4.504, "c": 10.803}, "sites": [["Ca", "1a", 0, 0, 0], ["Ca", "1b", 0, 0.5, 0.4955], ["Ca", "1c", 0.5, 0, 0.2742], ["Ca", "1d", 0.5, 0.5, 0.7749], ["Ga", "1a", 0, 0, 0.7043], ["Si", "1b", 0, 0.5, 0.2027], ["Si", "1c", 0.5, 0, 0.5648], ["Si", "1d", 0.5, 0.5, 0.0705]], "relaxed_in": "r²SCAN", "before_relaxation": {"source": "a calculated one from the Materials Project", "space_group": "Pmm2", "cell": {"a": 4.01, "b": 4.509, "c": 10.811}, "sites": [["Ca", "1a", 0, 0, 0], ["Ca", "1b", 0, 0.5, 0.4952], ["Ca", "1c", 0.5, 0, 0.2748], ["Ca", "1d", 0.5, 0.5, 0.7757], ["Ga", "1a", 0, 0, 0.7046], ["Si", "1b", 0, 0.5, 0.2027], ["Si", "1c", 0.5, 0, 0.565], ["Si", "1d", 0.5, 0.5, 0.0707]]}}, "notes_on_the_results": {"notes": ["No moments survive from a start with parallel spins."]}, "run_times": {"relaxation_and_ground_state": ["r²SCAN single point, 4 runs (8 atoms): from 11 s (168 k-points, light settings) to 19 s (168 k-points, spin-polarised, light settings) on 4 vCPUs (AMD EPYC), summing to 67 s.", "r²SCAN relaxation (8 atoms, 192 k-points, 5 steps): 16 s on 16 vCPUs (AMD EPYC).", "r²SCAN single point with band energies (8 atoms, 240 k-points, bands at 225 k-points): 13 s on 16 vCPUs (AMD EPYC).", "Together these used 12 vCPU-minutes."]}}